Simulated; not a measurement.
{"step": "B2* → 2 B*", "face": "CoSi(100)", "about": "Part of a survey of atoms and small clusters of C, B, Si and P, some with N or O, which a precursor or co-reactant might leave in the thermal atomic layer deposition of CoSi on itself. The slab was cut from the crystal at rev-vdW-DF2's lattice (a = 4.419 Å), and is 7.5 Å thick, with its lowest 50% of atoms held and Co and Si outermost. In rev-vdW-DF2 it had the lowest surface energy, by only 1 to 3%, of 29 endings of 6 low-index faces that aren't polar, each in its smallest cell, at chemical potentials midway between those of the film's equilibria with its two neighbouring solids. In rev-vdW-DF2's tests of this slab with Cl, CO and an adatom, a finer k-mesh than the energies' moved an energy of adsorption by up to 0.008 eV (0.5%), a wider cell (where the site was the same) by 0.005 eV (0.3%), and more held layers by 0.01 eV (0.7%), where the percentages are of those energies' mean size. The clean slab has no moment in rev-vdW-DF2, but r²SCAN+rVV10 has a magnetic state that is 20 meV an atom lower, which isn't used.", "method": "Plane-wave PAW DFT in our DFT code. rev-vdW-DF2 made the structures and vibrations, from starts that learned potentials proposed, and r²SCAN+rVV10, optB88-vdW and RPBE are single points on those structures. optB88-vdW is close kin to rev-vdW-DF2, so their agreement shows little, and RPBE has no dispersion, so it binds large fragments too weakly. A star marks what is adsorbed. Each fragment is alone in its cell on a clean face, where a film that grows is crowded and rough. Energies are electronic, with no zero-point energy unless they say so. The slab is Co48Si48, with its lowest 48 atoms held, in a cell of 1.17 nm² by 22.5 Å, with a dipole correction. Its k-mesh is 2×2 shifted for structures and 3×3 for energies, which are extrapolated from a Gaussian smearing of 0.2 eV. Each energy had a search for lower electronic states. rev-vdW-DF2's also tested for a magnet, and the other methods have spin only where it found one. Wavenumbers are with the slab held still, so by the reduced mass the stretch of a bond to one of its atoms is too low, by up to about half where that atom is much the lighter. Reactants and products are each at their lowest found, and apart, from runs that aren't among those timed here. Atoms count as bonded within 1.22 times the sum of their covalent radii plus 0.1 Å, and hollows of different stacking aren't told apart.", "search": "The learned potential PET-MAD began 18 scans and 40 guesses with the bonds half made, and refined the lowest, which it also tried at 24 other places. Another learned potential climbed from 32 copies of the lowest tops. A second search began from a low pose of B2* that DFT had relaxed. DFT tried 5 of the lowest paths, and a lower one may exist. Moves between sites and conformers are taken to be faster than the step. One calculator jumped between all these structures, which is the likely cause of any warning on its trajectory's energy.", "known_errors": ["Against 15 barriers of small molecules on Ru, Rh, Ir and NiAl, derived from measurements (three are those of functionals that match molecular beams, one of them RPBE), the mean absolute error was 0.41 eV (46% of the mean size) in rev-vdW-DF2, 0.50 (55%) in r²SCAN+rVV10, 0.35 (39%) in optB88-vdW and 0.16 (18%) in RPBE. On average rev-vdW-DF2 put the 7 from the gas 0.56 eV (77%) too low, the 5 splittings on the surface 0.29 eV (31%) too low and the 3 recombinations 0.28 eV (22%) too high. In rev-vdW-DF2, 29 differences between them of over 0.2 eV (0.87 on average) were 58% off, and 86% had the right sign. So rev-vdW-DF2 missed our pass mark (0.2 eV and 25%, with differences under 50% off and 85% right in sign). RPBE met it. Trends between faces are barely tested. No measured case had a halogen, a precursor or a large ligand, or was on Mo or a silicide.", "No measured case had B, Si, P, a bare cluster or a C–C scission, and the error in an energy of formation grows with each atom.", "A random 162 steps were searched again on PET-MAD alone, about three times as hard and from another seed. In rev-vdW-DF2 its top was over 0.1 eV lower (about 14% of a typical barrier) in 24, and that much higher in 11. Only 10 of the lower ones were converged saddles that lead to the products, and those were at most 0.5 eV lower.", "As a test of the program alone, VASP made r²SCAN+rVV10 single points on the same structures for 1099 steps of smaller fragments without spin. Its barriers differed from our DFT code's by a mean 0.004 eV (0.6% of their mean size), and by at most 0.03."], "outcome": "The top is a saddle that was converged on DFT's forces, with a negative curvature along its mode. DFT relaxations from its two sides gave the structures before and after it. Those could stop at 0.05 eV/Å, so either may be a shelf and no true minimum.", "top_above_the_reactants_eV": {"rev-vdW-DF2": 1.55, "r²SCAN+rVV10": 1.71, "optB88-vdW": 1.51, "RPBE": 1.66, "range": "0.20 eV, 12% of their mean size (0.20 eV without RPBE)"}, "reaction_energy_eV": {"rev-vdW-DF2": 1.82, "r²SCAN+rVV10": 1.77, "optB88-vdW": 1.82, "RPBE": 1.83, "range": "0.06 eV, 3% of their mean size (0.05 eV without RPBE)", "signs": "agree"}, "rates": {"about": "By transition-state theory, at kT/h over the highest in free energy of the top and the two sides, with no tunnelling, diffusion or count of equivalent paths. Where two fragments meet, a constant is per site, and is to be multiplied by both coverages. The adsorbate's atoms vibrate harmonically on a rigid slab, with imaginary modes and those under 50 cm⁻¹ raised to that, which understates the entropy of what is loosely bound.", "°C": [200, 300, 400], "forward": {"rev-vdW-DF2_zero_point_change_to_the_top_eV": -0.05, "rev-vdW-DF2_prefactor_over_the_top_at_300_°C_per_s": "8.7e+12", "log10_rate_constant_per_s": {"rev-vdW-DF2": [-6.3, -2.9, -0.4], "r²SCAN+rVV10": [-5.8, -2.5, -0.1], "optB88-vdW": [-6.3, -2.9, -0.4], "RPBE": [-6.4, -2.9, -0.5], "range": [0.6, 0.4, 0.4], "range_without_RPBE": [0.5, 0.4, 0.3]}}, "backward": "In every method its free energy only falls, so it's at the theory's ceiling of kT/h, about 1e13 per s."}, "in_rev-vdW-DF2": {"apart": {"B2*": "B to 3 Co and 2 Si; B to 2 Co and 2 Si", "B*": "B to 2 Co and 2 Si"}, "along_the_path": {"before": {"eV_against_the_top_on_the_structures_mesh": -1.51, "parting_B1–B2_Å": 1.62, "bonded": "B to 3 Co and 2 Si; B to 2 Co and 2 Si"}, "top": {"eV_against_the_top_on_the_structures_mesh": 0.0, "parting_B1–B2_Å": 2.64, "bonded": "B to 3 Co and 2 Si; B to 4 Co and 2 Si"}, "after": {"eV_against_the_top_on_the_structures_mesh": -0.21, "parting_B1–B2_Å": 3.5, "bonded": "B to 3 Co and 2 Si; B to 5 Co and 3 Si"}}, "at_the_top": {"bonds_to_the_slab_Å": {"B1–Si(s)": [1.93, 1.94], "B1–Co(s)": [1.96, 2.02, 2.32], "B2–Co(s)": [2.0, 2.07, 2.11, 2.45], "B2–Si(s)": [2.08, 2.19]}, "bader_charge_e": -1.58, "bader_charges_e": {"B1": -1.16, "B2": -0.42}, "work_function_eV": {"clean": 4.79, "with_it": 4.84}, "d_band_centre_of_the_bonded_atoms_when_clean_eV": -1.28, "largest_move_of_a_slab_atom_Å": 1.41, "wavenumbers_cm-1": "131 255 435 526 578 792", "structure_Å": "B1 0.00 0.00 0.07; B2 1.55 -1.85 -1.00; Co(s) 0.49 0.53 -2.13; Co(s) -0.44 -1.63 -0.92; Si(s) -1.59 0.69 -0.79; Si(s) 1.80 0.28 0.72; Co(s) 0.16 2.01 -0.06; Co(s) 1.11 -1.87 -3.02; Si(s) 2.71 -0.40 -2.17; Co(s) 3.59 -2.61 -2.14; Si(s) 2.12 -2.98 0.66; Co(s) 3.30 -1.14 -0.07"}}, "notes": ["In rev-vdW-DF2, r²SCAN+rVV10, optB88-vdW, RPBE the top lies below the reactants or the products, so the barrier is only the rise to the higher of those."], "doubts": ["Some of these results are doubtful; see the notes after them."], "notes_on_the_results": {"doubts": ["B2* moves an atom of the slab by 1.51 Å, so it doesn't simply lie on the face as that was cut.", "On a rigid slab the saddle has no imaginary mode, so its lowest one is left out of the rates.", "The top moves an atom of the slab by 1.41 Å, so it doesn't simply lie on the face as that was cut.", "The minimum just after the top lies 0.48 eV below the products apart, so the way back from there is that much higher."]}, "run_times": ["a search for a fragment's poses with the learned potential PET-MAD (98 atoms): 177 s on 16 vCPUs (Intel Xeon).", "a search for a step's saddles with the learned potential PET-MAD, 2 runs (98 atoms): 738 to 1,040 s each on 16 vCPUs (Intel Xeon).", "rev-vdW-DF2 search for a saddle and its ends in our DFT code, with the learned potential PET-MAD choosing the steps, 4 runs (98 atoms): 671 to 3,166 s each on 16 vCPUs (AMD EPYC, Intel Xeon).", "rev-vdW-DF2 relaxation of a slab in our DFT code (96 atoms): 26 s on 16 vCPUs (AMD EPYC).", "rev-vdW-DF2 single point on a slab in our DFT code, with a search for lower electronic states, 3 runs (96 to 98 atoms): 20 to 942 s each on 16 vCPUs (AMD EPYC, Intel Xeon).", "r²SCAN+rVV10 single point on a slab in our DFT code, with a search for lower electronic states, 2 runs (96 to 98 atoms): 140 to 329 s each on 16 vCPUs (AMD EPYC, Intel Xeon).", "optB88-vdW single point on a slab in our DFT code, with a search for lower electronic states, 2 runs (96 to 98 atoms): 38 to 112 s each on 16 vCPUs (AMD EPYC, Intel Xeon).", "RPBE single point on a slab in our DFT code, with a search for lower electronic states, 2 runs (96 to 98 atoms): 33 to 61 s each on 16 vCPUs (AMD EPYC).", "searches for saddles and their ends with a learned potential, and not DFT (98 atoms): 27 s on one shared H100.", "rev-vdW-DF2 relaxation of a held top in our DFT code, with the learned potential PET-MAD choosing the steps (98 atoms): 210 s on 16 vCPUs (AMD EPYC).", "rev-vdW-DF2 force constants of an adsorbate by finite differences in our DFT code (98 atoms): 324 s on 16 vCPUs (Intel Xeon)."]}